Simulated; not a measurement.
{"formula": "Na3Li2SbO5", "space_group": "C2/m", "property": "spin–orbit splittings at the band edges", "method": {"name": "r²SCAN with spin–orbit coupling", "program": "dft", "known_error": "In our tests on 11 semiconductors with no atom heavier than tellurium, r²SCAN's split-off energies were typically 5% under the measured ones (in Carrier and Wei, arXiv:cond-mat/0403409), while its gaps are usually too narrow, and its spin splittings have had only one test against measurement (Sakano et al., arXiv:1205.3005)."}, "notes": ["The bands, and so the gap, were made self-consistent with spin–orbit coupling, with no atom moved.", "The crystal has an inversion, which with time reversal keeps every level twofold, so no band's spins are split.", "Coordinates of k are in the reciprocal axes of the conventional cell.", "The remaining notes are on the crystal's structure and ground state.", "The gap in r²SCAN is typically 20 to 30% too narrow, by our tests."], "structure": {"cell": {"a": 10.134, "b": 4.226, "c": 6.348, "beta": 107.93}, "sites": [["Na", "2a", 0, 0, 0], ["Na", "4i", 0.2996, 0, 0.1646], ["Li", "4i", 0.3086, 0, 0.6125], ["Sb", "2c", 0, 0, 0.5], ["O", "2d", 0, 0.5, 0.5], ["O", "4i", 0.1447, 0, 0.3517], ["O", "4i", 0.1484, 0, 0.7898]], "relaxed_in": "r²SCAN", "starting_structure": "a calculated one, made by putting other elements into a structure from the Materials Project or the Crystallography Open Database and relaxing it with the learned potential PET-OMat"}, "values": {"r²SCAN_gap_without_the_coupling_eV": 2.95, "r²SCAN_gap_with_the_coupling_eV": 2.96, "valence_top_at": "near k = (0, 0.43, 0.44)", "conduction_bottom_at": "Γ", "valence_spin_splitting_meV": 0, "valence_spin_splitting_coefficient_α_eV_Å": 0, "conduction_spin_splitting_meV": 0, "conduction_spin_splitting_coefficient_α_eV_Å": 0}, "ground_state": {"method": "r²SCAN", "program": "dft", "energy_above_hull_meV_per_atom": 49, "magnetic_order": "none"}, "notes_on_the_results": {"notes": ["Without the coupling, neither edge is a threefold level that lies clear of the other bands, so no split-off energy is given."]}, "run_times": {"this_property": ["r²SCAN+SOC single point with band energies (11 atoms, 72 k-points, with a search for the band edges over many further k-points): 4 s on 16 vCPUs (AMD EPYC)."]}}